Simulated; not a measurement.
{"formula": "La2ZnAl3", "space_group": "Fmmm", "property": "optical response and colour of a metal", "method": {"name": "r²SCAN", "program": "dft", "known_error": "In our tests on 21 metals, its reflectance near 633 nm missed the measured one by 4 percentage points in the median, but by 19 to 28 in copper, TiN and AuAl₂, and in an earlier test by 38 in VN."}, "notes": ["The spectrum is that of independent particles, without local fields or spin–orbit coupling. The free electrons' damping isn't calculated, but taken as 0.1 eV. The transitions between bands are smeared by 0.1 eV, and their lifetimes, which would smooth peaks and dips, are left out.", "A reflectance is a flat surface's at normal incidence, and the colour is that of its mirror reflection in daylight. They and ε are means over polarisations. The film is free-standing and has that mean ε, and the sunlight is AM1.5G. The sphere is far smaller than the wavelength, and a value for a range is a mean over photon energy.", "r²SCAN misplaces the f levels of La, so the transitions from or to them are unreliable.", "The lowest plasmon is taken as the first energy at which ε₁ rises through zero with an ε₂ under 2, or under 5 if that zero is sharp. The strongest peak of energy loss can lie far higher. Over 8 eV ε₁ often grazes zero, so the plasmon can be many eV wide, and another zero could have counted. Its energy hasn't been tested against measurement."], "structure": {"cell": {"a": 8.034, "b": 9.193, "c": 15.891}, "sites": [["La", "8f", 0.25, 0.25, 0.25], ["La", "8g", 0.2458, 0, 0], ["Zn", "8i", 0, 0, 0.1673], ["Al", "8i", 0, 0, 0.3326], ["Al", "16m", 0, 0.2492, 0.4161]], "relaxed_in": "r²SCAN", "starting_structure": "a calculated one from the Alexandria database"}, "values": {"unscreened_plasma_energy_of_free_electrons_eV": 3.12, "least_unscreened_plasma_energy_over_polarisations_eV": 3.03, "polarisation_of_plasmon_and_onset": "none, as they are those of the mean ε", "lowest_plasmon_eV": 12.68, "interband_onset_eV": null, "reflectance_percent": {"450 nm": 51, "550 nm": 53, "633 nm": 55, "650 nm": 55}, "permittivity_at_633_nm": {"ε1": 0.34, "ε2": 23}, "interband_ε2": {"0.5 eV": 31, "0.75 eV": 23, "1 eV": 22, "1.25 eV": 25, "1.5 eV": 17, "2 eV": 22, "3 eV": 12, "5 eV": 8.9}, "colour_CIELAB": {"L*": 78, "a*": 2, "b*": 2, "C*": 2}, "sunlight_absorbed_by_an_opaque_piece_percent": 46, "daylight_through_a_10_nm_film_percent": 26, "width_of_hyperbolic_range_eV": 0.0, "absorption_of_a_small_sphere_in_water_um2_per_um3": {"400 to 700 nm": 17, "700 to 1350 nm": 5.9}, "mean_interband_ε2_from_800_to_2500_nm": 23}, "ground_state": {"method": "r²SCAN", "program": "dft", "energy_above_hull_meV_per_atom": 37, "magnetic_order": "none"}, "notes_on_the_results": {"notes": ["The free electrons' plasma energy is 3.12 eV (3.2 along a, 3.1 along b and 3.0 along c). The mean ε₁ first rises through zero at 0.87 eV, but with an ε₂ of 22 that is too damped to count as a plasmon. The lowest zero that is sharp, or has little loss, is the plasmon at 12.68 eV.", "Up to 8 eV, the mean ε₂ of the transitions between bands has local peaks of 24 at 1.9 eV and 11 at 4.6 eV. It is already over 1 at 0.3 eV, the lowest energy that is looked at, so no onset is given. A clear window, in which it stays under 1 just above the plasmon, is looked for only where the plasmon lies under 5 eV.", "At 633 nm, by axis, ε is −4.2 + 29i along a, 2.6 + 20i along b and 2.6 + 21i along c. Depending on the polarisation, it reflects 62% along a, 52% along b and 52% along c, a contrast of 10 points.", "The absorption of a small sphere of it in water has no strong, clear peak between 0.5 and 5 eV, but rises to 62 μm² per μm³ by 5 eV. The sphere's plasmon needs ε₁ near −3.5 and a small ε₂.", "From 1.89 eV to 2.81 eV, ε₁ is negative for one polarisation and positive for another, and that is the widest of several such stretches. But to count as hyperbolic it has to be larger in size than ε₂ in both, and no such range is 0.05 eV wide. Within that stretch it comes nearest at 2.48 eV, where ε is −6.4 + 11i along a, 3.6 + 16i along b and 2.9 + 16i along c."]}, "run_times": {"this_property": ["r²SCAN single point with independent-particle optics (12 atoms, 192 k-points, 48-point k-mesh for the optics, 174 bands, k·p interpolation between the k-points): 2.1 min on 4 vCPUs (AMD EPYC)."]}}